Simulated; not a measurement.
{"formula": "MnPt5", "space_group": "C2/m", "property": "magnetic ground state among collinear orders", "method": {"name": "r²SCAN", "program": "dft", "known_error": "On metals of V to Ni other than oxides and halides in our tests, it told rightly whether a magnet has a net moment or is an antiferromagnet in 82 of 96, made strong magnets' net moments 14% too large on average, and gave moments to 13 of 22 that have no magnetic order. Its competing phases and elements may have used one too. Put on one zero, their energies agreed within 0.13 meV per atom in nine of ten, but about one magnetic run in fifty ended in another state."}, "notes": ["The moments are spins alone, and a site's is that within a sphere whose radius is about 0.4 of its atom's shortest bond.", "A label such as Pt1 counts that element's sites, in the structure's order.", "The values with spin–orbit coupling rest on a further run, with no atom moved and the spins started along c. All the others leave it out.", "r²SCAN can give a metal moments that are too large, or that the real one lacks, and can choose the wrong order."], "caution": "Some of these results are doubtful; see the notes after them.", "structure": {"cell": {"a": 4.793, "b": 8.395, "c": 4.792, "beta": 109.63}, "sites": [["Mn", "2a", 0, 0, 0], ["Pt", "2d", 0, 0.5, 0.5], ["Pt", "4g", 0, 0.3351, 0], ["Pt", "4h", 0, 0.1659, 0.5]], "relaxed_in": "r²SCAN", "starting_structure": "a calculated one from the Alexandria database"}, "values": {"magnetic_order": "antiferromagnetic", "kind_of_order_is_decided_in_this_method": true, "net_moment_μB_per_formula_unit": 0.0, "site_moments_μB": {"Mn": [4.09, -4.09], "Pt1": [0.17, -0.17, 0.0], "Pt2": [0.08, -0.08], "Pt3": [0.04, -0.04, 0.0]}, "with_spin_orbit": {"sizes_of_spin_moments_μB": {"Mn": 4.08, "Pt": {"from": 0.0, "to": 0.14}}}, "without_it_on_the_same_k_points": {"sizes_of_spin_moments_μB": {"Mn": 4.09, "Pt": {"from": 0.0, "to": 0.17}}}, "list_of_orders": [{"order": "the ground state's order (spins opposed in 3/4 of the Mn–Mn pairs at 4.79 Å and half at 4.83 Å)", "energy_meV_per_magnetic_atom": -47}, {"order": "spins opposed in half of the Mn–Mn pairs at 4.79 Å and all at 4.83 Å", "energy_meV_per_magnetic_atom": -46}, {"order": "spins opposed in half of the Mn–Mn pairs at 4.79 Å and none at 4.83 Å", "energy_meV_per_magnetic_atom": -42}, {"order": "spins opposed in half of the Mn–Mn pairs at 4.79 Å and half at 4.83 Å", "energy_meV_per_magnetic_atom": -35}, {"order": "spins opposed in all of the Mn–Mn pairs at 4.79 Å and half at 4.83 Å", "energy_meV_per_magnetic_atom": -28}, {"order": "parallel spins", "energy_meV_per_magnetic_atom": 0}]}, "ground_state": {"method": "r²SCAN", "program": "dft", "energy_above_hull_meV_per_atom": 42}, "notes_on_the_results": {"notes": ["By their coarse meshes of k-points, the list's energies can be several meV off.", "The crystal lies 42 meV per atom above another structure of this formula, one from Alexandria in space group Cmmm.", "Spins are opposed in 3/4 of the Mn–Mn pairs at 4.79 Å and in half at 4.83 Å.", "This is the lowest state found from seven collinear starts. The list's distances and energies, per Mn, are from rougher runs with fewer k-points, on the structure relaxed from parallel spins. With the two compared states relaxed and with the full k-points, this state lies 57 meV per Mn below parallel spins. The list leaves out further states, from −24 up.", "By our own fit to the orders' energies, the couplings compete. So a non-collinear order, which this search leaves out, may be lower.", "In its magnetic order, a distortion shifts atoms by up to 0.02 Å, which is averaged out in the structure that is given."]}}